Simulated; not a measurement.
{"pair": "H–Sb", "atomic_numbers": [1, 51], "series": ["Short-range repulsion between H and another atom", "Short-range repulsion between Sb and another atom"], "about": "The energy of two neutral atoms as they're pushed together, over that of the separate atoms in the same method. It sets how an ion scatters and slows in plasma etching, sputtering and implantation. Each value is that of the lowest electronic state found with the nuclei at rest. A real collision can be too fast to stay in that state, and can eject electrons, and in a solid the neighbours change the last few eV.", "method": "All-electron calculations in PySCF, spin-unrestricted, with scalar relativity (spin-free X2C), Gaussian nuclei, density fitting and no spin–orbit coupling. The basis is Dyall's uncontracted all-electron triple-zeta one, to which we added even-tempered diffuse functions, and d and f functions in its gaps. It has no counterpoise correction. Of the functionals, r²SCAN is the main one, and only ωB97M-V has a term for dispersion.", "search": "At each distance r²SCAN searched the spins and the numbers of filled σ, π, δ and φ orbitals, in the like double-zeta basis, with real orbitals and the symmetry C2v. It moved one electron at a time, tried the neighbouring distances' configurations and orbitals, and tried opposite spins on the two atoms. The other methods ranked up to twelve of its configurations within 2 eV of its lowest, in that basis. Its own lowest few and each of theirs were then run in the triple-zeta basis, where each method gives its lowest. They all start from r²SCAN's orbitals, so they can miss a state that it puts higher or lacks, as where Hartree–Fock would part the two spins further, or slide into another of the same symmetry. No solution's stability was tested, so one may be a saddle point, and too high. For each free atom, up to eight within 2 eV were run in every method. A d-block atom was also run from every high-spin filling of its s and d orbitals, and of their hybrids. Under about 100 eV, Hartree–Fock then made a like search of its own for the pair, and gives the lower of its two results. MP2 and CCSD(T) weren't run on that search's states.", "correlated_methods": "CCSD(T) is unrestricted MP2 in the triple-zeta basis, plus the difference between CCSD(T) and MP2 in the double-zeta one, without its highest empty orbitals. For the pair it's the lowest over the configurations that are lowest in r²SCAN, ωB97M-V or MP2. A run with an amplitude over 0.6 has broken down, and isn't counted, for the pair or for an atom. CCSD(T) also needs the same Hartree–Fock determinant in both bases. So under 100 eV it isn't given where a jump in the difference between their MP2 correlation energies suggests otherwise, as at about 0.2% of points. MP2 and CCSD(T) correlate the outer 24 of the 52 electrons, and are given only at distances where a gap still lies between those and the rest. In MP2 tests of four heavy pairs that freeze shallow shells, that raised the repulsion by up to 4% at 20 to 110 eV, and by up to 16% at a few eV.", "formulas": "ZBL, Kr–C and Molière aren't calculations of this pair. They're the general screened Coulomb formulas that simulators of sputtering and implantation use, with the last two on Firsov's screening length, as in SDTrimSP's manual (Mutzke et al., report IPP 2019-02).", "numerical_checks": "A sample of 89 pairs was searched again, about twice as widely. Atoms with open d shells are the hardest to search, and there is one such atom in 39 of those pairs, and two in 14. Of the sample's 1845 distances, the second search was over 0.05 eV lower at 5 (at worst by 0.08 eV, for Mg–La at 2.2 Å, or 4% of its energy of 2.11 eV), and the first at 4 (at worst by 0.12 eV, for Br–Zr at 2 Å, or 7.1% of its energy of -1.67 eV). At 24 test geometries of 12 pairs, a much finer grid, exact integrals on the same density, and dropping fewer nearly dependent functions each moved r²SCAN's repulsion by at most 0.004 eV, and at most 0.7%.", "lab_check": "This sort of pair hasn't been checked against measurements, which we have only for pairs of noble gases. Pairs of noble gases missed our check against 26 curves of 14 pairs, which were fitted to the scattering of fast beams between 1954 and 1974, and mostly come from one review (Leonas, Sov. Phys. Usp. 15, 266 (1973)). At the middles of those curves, from 0.4 to 78 eV, r²SCAN's closest approach is off by a mean 5.4% (the mark was 5%, the signed mean is +3.7% and the worst 13%), CCSD(T)'s by 5.4% and the ZBL formula's by 9.7%. In its changes between pairs, of a mean 0.61 Å, r²SCAN is off by 21% (the mark was a third), with the right sign in 219 of the 222 over 0.1 Å.", "free_atoms_in_r²SCAN": {"H": {"spin": 1, "highest_filled_level_eV": -8.03}, "Sb": {"spin": 3, "highest_filled_level_eV": -5.83}}, "energies_eV": [{"distance_Å": 0.05, "r²SCAN": 9520.7, "LDA": 9520.4, "PBE0": 9520.4, "ωB97M-V": 9520.5, "Hartree–Fock": 9521.8, "MP2": 9520.7, "CCSD(T)": 9520.7, "ZBL": 10027.9, "Kr–C": 9923.4, "Molière": 9436.8}, {"distance_Å": 0.07, "r²SCAN": 5943.2, "LDA": 5942.5, "PBE0": 5942.9, "ωB97M-V": 5943.0, "Hartree–Fock": 5944.3, "MP2": 5943.2, "CCSD(T)": 5943.1, "ZBL": 6296.3, "Kr–C": 6178.3, "Molière": 5883.5}, {"distance_Å": 0.1, "r²SCAN": 3451.2, "LDA": 3450.5, "PBE0": 3450.9, "ωB97M-V": 3451.0, "Hartree–Fock": 3452.3, "MP2": 3451.1, "CCSD(T)": 3451.0, "ZBL": 3693.0, "Kr–C": 3579.9, "Molière": 3420.2}, {"distance_Å": 0.125, "r²SCAN": 2386.0, "LDA": 2385.5, "PBE0": 2385.8, "ωB97M-V": 2385.8, "Hartree–Fock": 2387.1, "MP2": 2385.9, "CCSD(T)": 2385.8, "ZBL": 2578.1, "Kr–C": 2478.8, "Molière": 2372.6}, {"distance_Å": 0.15, "r²SCAN": 1740.2, "LDA": 1739.7, "PBE0": 1740.0, "ωB97M-V": 1740.0, "Hartree–Fock": 1741.4, "MP2": 1740.1, "CCSD(T)": 1740.0, "ZBL": 1888.7, "Kr–C": 1805.3, "Molière": 1730.6}, {"distance_Å": 0.2, "r²SCAN": 1037.7, "LDA": 1036.8, "PBE0": 1037.5, "ωB97M-V": 1037.6, "Hartree–Fock": 1039.2, "MP2": 1037.7, "CCSD(T)": 1037.7, "ZBL": 1112.6, "Kr–C": 1057.6, "Molière": 1019.4}, {"distance_Å": 0.25, "r²SCAN": 675.3, "LDA": 674.2, "PBE0": 675.0, "ωB97M-V": 675.1, "Hartree–Fock": 676.8, "MP2": 675.4, "CCSD(T)": 675.3, "ZBL": 710.3, "Kr–C": 675.2, "Molière": 658.9}, {"distance_Å": 0.3, "r²SCAN": 456.5, "LDA": 455.5, "PBE0": 456.4, "ωB97M-V": 456.3, "Hartree–Fock": 458.0, "MP2": 456.6, "CCSD(T)": 456.5, "ZBL": 478.4, "Kr–C": 455.8, "Molière": 453.8}, {"distance_Å": 0.35, "r²SCAN": 316.0, "LDA": 315.2, "PBE0": 315.9, "ωB97M-V": 315.8, "Hartree–Fock": 317.3, "MP2": 316.0, "CCSD(T)": 315.9, "ZBL": 335.0, "Kr–C": 320.0, "Molière": 327.2}, {"distance_Å": 0.4, "r²SCAN": 223.8, "LDA": 223.2, "PBE0": 223.8, "ωB97M-V": 223.7, "Hartree–Fock": 225.1, "MP2": 223.8, "CCSD(T)": 223.7, "ZBL": 241.8, "Kr–C": 231.3, "Molière": 243.9}, {"distance_Å": 0.45, "r²SCAN": 162.5, "LDA": 161.9, "PBE0": 162.5, "ωB97M-V": 162.4, "Hartree–Fock": 163.7, "MP2": 162.5, "CCSD(T)": 162.3, "ZBL": 178.9, "Kr–C": 171.1, "Molière": 186.4}, {"distance_Å": 0.5, "r²SCAN": 120.8, "LDA": 120.2, "PBE0": 120.8, "ωB97M-V": 120.7, "Hartree–Fock": 122.1, "MP2": 120.8, "CCSD(T)": 120.6, "ZBL": 135.0, "Kr–C": 129.0, "Molière": 145.2}, {"distance_Å": 0.6, "r²SCAN": 70.81, "LDA": 70.1, "PBE0": 70.84, "ωB97M-V": 70.76, "Hartree–Fock": 72.22, "MP2": 70.78, "CCSD(T)": 70.71, "ZBL": 80.78, "Kr–C": 76.73, "Molière": 91.82}, {"distance_Å": 0.7, "r²SCAN": 43.48, "LDA": 42.71, "PBE0": 43.53, "ωB97M-V": 43.44, "Hartree–Fock": 44.98, "MP2": 43.47, "CCSD(T)": 43.42, "ZBL": 50.83, "Kr–C": 47.88, "Molière": 60.26}, {"distance_Å": 0.8, "r²SCAN": 26.84, "LDA": 26.11, "PBE0": 26.92, "ωB97M-V": 26.82, "Hartree–Fock": 28.34, "MP2": 26.87, "CCSD(T)": 26.82, "ZBL": 33.22, "Kr–C": 31.01, "Molière": 40.54}, {"distance_Å": 0.9, "r²SCAN": 16.13, "LDA": 15.47, "PBE0": 16.21, "ωB97M-V": 16.1, "Hartree–Fock": 17.53, "MP2": 16.19, "CCSD(T)": 16.11, "ZBL": 22.36, "Kr–C": 20.68, "Molière": 27.76}, {"distance_Å": 1.0, "r²SCAN": 9.093, "LDA": 8.511, "PBE0": 9.18, "ωB97M-V": 9.063, "Hartree–Fock": 10.37, "MP2": 9.201, "CCSD(T)": 9.083, "ZBL": 15.4, "Kr–C": 14.13, "Molière": 19.27}, {"distance_Å": 1.1, "r²SCAN": 4.484, "LDA": 3.963, "PBE0": 4.569, "ωB97M-V": 4.45, "Hartree–Fock": 5.662, "MP2": 4.633, "CCSD(T)": 4.48, "ZBL": 10.82, "Kr–C": 9.83, "Molière": 13.51}, {"distance_Å": 1.2, "r²SCAN": 1.497, "LDA": 1.019, "PBE0": 1.581, "ωB97M-V": 1.463, "Hartree–Fock": 2.6, "MP2": 1.689, "CCSD(T)": 1.506, "ZBL": 7.719, "Kr–C": 6.944, "Molière": 9.557}, {"distance_Å": 1.3, "r²SCAN": -0.398, "LDA": -0.849, "PBE0": -0.317, "ωB97M-V": -0.429, "Hartree–Fock": 0.656, "MP2": -0.163, "CCSD(T)": -0.372, "ZBL": 5.587, "Kr–C": 4.965, "Molière": 6.807}, {"distance_Å": 1.4, "r²SCAN": -1.558, "LDA": -1.995, "PBE0": -1.479, "ωB97M-V": -1.582, "Hartree–Fock": -0.531, "MP2": -1.283, "CCSD(T)": -1.513, "ZBL": 4.095, "Kr–C": 3.585, "Molière": 4.878}], "closest_approach": {"about": "The turning point of a head-on collision with that energy in the centre-of-mass frame, by interpolating each method's energies.", "values": [{"energy_eV": 1, "distance_Å": {"r²SCAN": 1.222, "LDA": 1.201, "PBE0": 1.226, "ωB97M-V": 1.22, "Hartree–Fock": 1.279, "MP2": 1.232, "CCSD(T)": 1.223, "ZBL": 1.904, "Kr–C": 1.814, "Molière": 1.895}, "formulas'_errors_in_%_of_r²SCAN's_distance": {"ZBL": 55.8, "Kr–C": 48.5, "Molière": 55.0}, "of_the_methods_but_Hartree–Fock": {"spread_in_%_of_r²SCAN's_distance": 2.5, "against_ZBL": "all stop the atoms closer together"}}, {"energy_eV": 3, "distance_Å": {"r²SCAN": 1.144, "LDA": 1.128, "PBE0": 1.147, "ωB97M-V": 1.143, "Hartree–Fock": 1.184, "MP2": 1.15, "CCSD(T)": 1.144, "ZBL": 1.504, "Kr–C": 1.456, "Molière": 1.549}, "formulas'_errors_in_%_of_r²SCAN's_distance": {"ZBL": 31.4, "Kr–C": 27.2, "Molière": 35.3}, "of_the_methods_but_Hartree–Fock": {"spread_in_%_of_r²SCAN's_distance": 1.9, "against_ZBL": "all stop the atoms closer together"}}, {"energy_eV": 10, "distance_Å": {"r²SCAN": 0.984, "LDA": 0.975, "PBE0": 0.986, "ωB97M-V": 0.984, "Hartree–Fock": 1.007, "MP2": 0.986, "CCSD(T)": 0.984, "ZBL": 1.123, "Kr–C": 1.095, "Molière": 1.187}, "formulas'_errors_in_%_of_r²SCAN's_distance": {"ZBL": 14.1, "Kr–C": 11.2, "Molière": 20.6}, "of_the_methods_but_Hartree–Fock": {"spread_in_%_of_r²SCAN's_distance": 1.2, "against_ZBL": "all stop the atoms closer together"}}, {"energy_eV": 30, "distance_Å": {"r²SCAN": 0.777, "LDA": 0.772, "PBE0": 0.778, "ωB97M-V": 0.777, "Hartree–Fock": 0.788, "MP2": 0.777, "CCSD(T)": 0.777, "ZBL": 0.825, "Kr–C": 0.808, "Molière": 0.879}, "formulas'_errors_in_%_of_r²SCAN's_distance": {"ZBL": 6.2, "Kr–C": 4.0, "Molière": 13.1}, "of_the_methods_but_Hartree–Fock": {"spread_in_%_of_r²SCAN's_distance": 0.7, "against_ZBL": "all stop the atoms closer together"}}, {"energy_eV": 100, "distance_Å": {"r²SCAN": 0.534, "LDA": 0.533, "PBE0": 0.534, "ωB97M-V": 0.534, "Hartree–Fock": 0.536, "MP2": 0.534, "CCSD(T)": 0.534, "ZBL": 0.557, "Kr–C": 0.548, "Molière": 0.581}, "formulas'_errors_in_%_of_r²SCAN's_distance": {"ZBL": 4.3, "Kr–C": 2.6, "Molière": 8.7}, "of_the_methods_but_Hartree–Fock": {"spread_in_%_of_r²SCAN's_distance": 0.2, "against_ZBL": "all stop the atoms closer together"}}, {"energy_eV": 300, "distance_Å": {"r²SCAN": 0.3573, "LDA": 0.357, "PBE0": 0.3573, "ωB97M-V": 0.3573, "Hartree–Fock": 0.358, "MP2": 0.3573, "CCSD(T)": 0.3573, "ZBL": 0.3665, "Kr–C": 0.3596, "Molière": 0.3642}, "formulas'_errors_in_%_of_r²SCAN's_distance": {"ZBL": 2.6, "Kr–C": 0.6, "Molière": 1.9}, "of_the_methods_but_Hartree–Fock": {"spread_in_%_of_r²SCAN's_distance": 0.1, "against_ZBL": "all stop the atoms closer together"}}, {"energy_eV": 1000, "distance_Å": {"r²SCAN": 0.204, "LDA": 0.2039, "PBE0": 0.204, "ωB97M-V": 0.204, "Hartree–Fock": 0.2042, "MP2": 0.204, "CCSD(T)": 0.204, "ZBL": 0.2112, "Kr–C": 0.2058, "Molière": 0.202}, "formulas'_errors_in_%_of_r²SCAN's_distance": {"ZBL": 3.5, "Kr–C": 0.9, "Molière": -1.0}, "of_the_methods_but_Hartree–Fock": {"spread_in_%_of_r²SCAN's_distance": 0.1, "against_ZBL": "all stop the atoms closer together"}}, {"energy_eV": 3000, "distance_Å": {"r²SCAN": 0.109, "LDA": 0.109, "PBE0": 0.109, "ωB97M-V": 0.109, "Hartree–Fock": 0.1091, "MP2": 0.109, "CCSD(T)": 0.109, "ZBL": 0.114, "Kr–C": 0.1115, "Molière": 0.1085}, "formulas'_errors_in_%_of_r²SCAN's_distance": {"ZBL": 4.5, "Kr–C": 2.3, "Molière": -0.5}, "of_the_methods_but_Hartree–Fock": {"spread_in_%_of_r²SCAN's_distance": 0.0, "against_ZBL": "all stop the atoms closer together"}}]}, "momentum_transfer_cross_section": {"about": "The classical scattering integral of 1 − cos θ over the impact area, at that energy in the centre-of-mass frame, by our own quadrature. A calculated curve counts only where it's positive, so the pair's attraction is left out. The nuclear stopping is the energy that the moving atom loses to one at rest, integrated over the impact area, and so is that area times half its loss in a head-on collision. It's for the elements' mean masses, and leaves out electronic stopping.", "values": [{"energy_eV": 100, "area_Å²": {"r²SCAN": 1.18, "LDA": 1.17, "PBE0": 1.18, "ωB97M-V": 1.18, "Hartree–Fock": 1.2, "MP2": 1.18, "CCSD(T)": 1.18, "ZBL": 1.27, "Kr–C": 1.23, "Molière": 1.43}, "formulas'_errors_in_%_of_r²SCAN's_area": {"ZBL": 7.8, "Kr–C": 4.0, "Molière": 20.6}, "nuclear_stopping": {"H on Sb": {"energy_in_the_laboratory_eV": 101, "eV_Å²": {"r²SCAN": 1.94, "ZBL": 2.09}}, "Sb on H": {"energy_in_the_laboratory_eV": 12179, "eV_Å²": {"r²SCAN": 235.0, "ZBL": 253.0}}}}, {"energy_eV": 300, "area_Å²": {"r²SCAN": 0.55, "LDA": 0.549, "PBE0": 0.55, "ωB97M-V": 0.55, "Hartree–Fock": 0.553, "MP2": 0.55, "CCSD(T)": 0.55, "ZBL": 0.584, "Kr–C": 0.564, "Molière": 0.608}, "formulas'_errors_in_%_of_r²SCAN's_area": {"ZBL": 6.1, "Kr–C": 2.6, "Molière": 10.5}, "nuclear_stopping": {"H on Sb": {"energy_in_the_laboratory_eV": 302, "eV_Å²": {"r²SCAN": 2.71, "ZBL": 2.88}}, "Sb on H": {"energy_in_the_laboratory_eV": 36538, "eV_Å²": {"r²SCAN": 328.0, "ZBL": 348.0}}}}, {"energy_eV": 1000, "area_Å²": {"r²SCAN": 0.204, "LDA": 0.203, "PBE0": 0.204, "ωB97M-V": 0.204, "Hartree–Fock": 0.204, "MP2": 0.204, "CCSD(T)": 0.204, "ZBL": 0.214, "Kr–C": 0.204, "Molière": 0.203}, "formulas'_errors_in_%_of_r²SCAN's_area": {"ZBL": 4.9, "Kr–C": 0.3, "Molière": -0.5}, "nuclear_stopping": {"H on Sb": {"energy_in_the_laboratory_eV": 1008, "eV_Å²": {"r²SCAN": 3.34, "ZBL": 3.51}}, "Sb on H": {"energy_in_the_laboratory_eV": 121794, "eV_Å²": {"r²SCAN": 404.0, "ZBL": 424.0}}}}, {"energy_eV": 3000, "area_Å²": {"r²SCAN": 0.0654, "LDA": 0.0654, "PBE0": 0.0654, "ωB97M-V": 0.0654, "Hartree–Fock": 0.0655, "MP2": 0.0654, "CCSD(T)": 0.0654, "ZBL": 0.0708, "Kr–C": 0.0674, "Molière": 0.0647}, "formulas'_errors_in_%_of_r²SCAN's_area": {"ZBL": 8.3, "Kr–C": 3.1, "Molière": -1.1}, "nuclear_stopping": {"H on Sb": {"energy_in_the_laboratory_eV": 3025, "eV_Å²": {"r²SCAN": 3.22, "ZBL": 3.49}}, "Sb on H": {"energy_in_the_laboratory_eV": 365381, "eV_Å²": {"r²SCAN": 389.0, "ZBL": 422.0}}}}]}, "electronic_states": {"about": "In r²SCAN. The screening is the energy as a share of the bare nuclei's repulsion. The spin is the excess of electrons with one spin over those with the other, or 2S. Where S² is well over S(S + 1), the determinant mixes several spin states, and its spin needn't be the true ground state's. Other methods' spins are given where their lowest configuration's differs. A dipole is positive if the second atom's end is. The next configuration's energy is over the lowest's, and is given only where one that was run lies within 1 eV. It has to differ in its numbers of σ, π, δ or φ electrons, or of doubly filled orbitals.", "values": [{"distance_Å": 0.05, "screening": 0.648, "electrons": "22 σ, 22 π, 8 δ", "spin": 2, "S²": 2.01, "highest_filled_level_eV": -5.6, "dipole_D": -0.24, "next_configuration_eV": 0.17, "starts_tried": 10}, {"distance_Å": 0.07, "screening": 0.566, "electrons": "22 σ, 22 π, 8 δ", "spin": 2, "S²": 2.01, "highest_filled_level_eV": -5.61, "dipole_D": -0.19, "next_configuration_eV": 0.21, "starts_tried": 11}, {"distance_Å": 0.1, "screening": 0.47, "electrons": "22 σ, 22 π, 8 δ", "spin": 2, "S²": 2.01, "highest_filled_level_eV": -5.66, "dipole_D": -0.19, "next_configuration_eV": 0.32, "starts_tried": 11}, {"distance_Å": 0.125, "screening": 0.406, "electrons": "22 σ, 22 π, 8 δ", "spin": 2, "S²": 2.01, "highest_filled_level_eV": -5.69, "dipole_D": -0.22, "next_configuration_eV": 0.37, "starts_tried": 10}, {"distance_Å": 0.15, "screening": 0.355, "electrons": "22 σ, 22 π, 8 δ", "spin": 2, "S²": 2.01, "highest_filled_level_eV": -5.69, "dipole_D": -0.22, "next_configuration_eV": 0.37, "starts_tried": 10}, {"distance_Å": 0.2, "screening": 0.283, "electrons": "22 σ, 22 π, 8 δ", "spin": 2, "S²": 2.01, "highest_filled_level_eV": -5.72, "dipole_D": -0.22, "next_configuration_eV": 0.44, "starts_tried": 10}, {"distance_Å": 0.25, "screening": 0.23, "electrons": "22 σ, 22 π, 8 δ", "spin": 2, "S²": 2.01, "highest_filled_level_eV": -5.82, "dipole_D": -0.23, "next_configuration_eV": 0.64, "starts_tried": 10}, {"distance_Å": 0.3, "screening": 0.186, "electrons": "22 σ, 22 π, 8 δ", "spin": 2, "S²": 2.01, "highest_filled_level_eV": -5.92, "dipole_D": -0.24, "next_configuration_eV": 0.83, "starts_tried": 10}, {"distance_Å": 0.35, "screening": 0.151, "electrons": "22 σ, 22 π, 8 δ", "spin": 2, "S²": 2.01, "highest_filled_level_eV": -5.96, "dipole_D": -0.26, "next_configuration_eV": 0.9, "starts_tried": 10}, {"distance_Å": 0.4, "screening": 0.122, "electrons": "22 σ, 22 π, 8 δ", "spin": 2, "S²": 2.01, "highest_filled_level_eV": -5.97, "dipole_D": -0.29, "next_configuration_eV": 0.9, "starts_tried": 10}, {"distance_Å": 0.45, "screening": 0.0996, "electrons": "22 σ, 22 π, 8 δ", "spin": 2, "S²": 2.01, "highest_filled_level_eV": -5.96, "dipole_D": -0.37, "next_configuration_eV": 0.89, "starts_tried": 10}, {"distance_Å": 0.5, "screening": 0.0823, "electrons": "22 σ, 22 π, 8 δ", "spin": 2, "S²": 2.01, "highest_filled_level_eV": -5.97, "dipole_D": -0.47, "next_configuration_eV": 0.91, "starts_tried": 10}, {"distance_Å": 0.6, "screening": 0.0579, "electrons": "22 σ, 22 π, 8 δ", "spin": 2, "S²": 2.01, "highest_filled_level_eV": -6.07, "dipole_D": -0.78, "starts_tried": 10}, {"distance_Å": 0.7, "screening": 0.0414, "electrons": "22 σ, 22 π, 8 δ", "spin": 2, "S²": 2.01, "highest_filled_level_eV": -6.27, "dipole_D": -1.07, "starts_tried": 10}, {"distance_Å": 0.8, "screening": 0.0292, "electrons": "22 σ, 22 π, 8 δ", "spin": 2, "S²": 2.01, "highest_filled_level_eV": -6.22, "dipole_D": -1.23, "starts_tried": 10}, {"distance_Å": 0.9, "screening": 0.0198, "electrons": "22 σ, 22 π, 8 δ", "spin": 2, "S²": 2.01, "highest_filled_level_eV": -6.07, "dipole_D": -1.24, "starts_tried": 10}, {"distance_Å": 1.0, "screening": 0.0124, "electrons": "22 σ, 22 π, 8 δ", "spin": 2, "S²": 2.01, "highest_filled_level_eV": -5.95, "dipole_D": -1.15, "starts_tried": 10}, {"distance_Å": 1.1, "screening": 0.00672, "electrons": "22 σ, 22 π, 8 δ", "spin": 2, "S²": 2.01, "highest_filled_level_eV": -5.88, "dipole_D": -1.01, "starts_tried": 10}, {"distance_Å": 1.2, "screening": 0.00245, "electrons": "22 σ, 22 π, 8 δ", "spin": 2, "S²": 2.01, "highest_filled_level_eV": -5.83, "dipole_D": -0.84, "starts_tried": 10}, {"distance_Å": 1.3, "screening": -0.000705, "electrons": "22 σ, 22 π, 8 δ", "spin": 2, "S²": 2.01, "highest_filled_level_eV": -5.79, "dipole_D": -0.65, "starts_tried": 8}, {"distance_Å": 1.4, "screening": -0.00297, "electrons": "22 σ, 22 π, 8 δ", "spin": 2, "S²": 2.01, "highest_filled_level_eV": -5.77, "dipole_D": -0.46, "starts_tried": 8}]}, "convergence_with_the_basis": [{"distance_Å": 0.1, "r²SCAN_eV": {"double_zeta": 3452.7, "triple_zeta": 3451.2, "quadruple_zeta": 3451.0}, "triple_over_quadruple_in_%": 0.0}, {"distance_Å": 0.35, "r²SCAN_eV": {"double_zeta": 316.4, "triple_zeta": 316.0, "quadruple_zeta": 315.7}, "triple_over_quadruple_in_%": 0.1}, {"distance_Å": 0.8, "r²SCAN_eV": {"double_zeta": 27.01, "triple_zeta": 26.84, "quadruple_zeta": 26.77}, "triple_over_quadruple_in_%": 0.3}, {"distance_Å": 1.1, "r²SCAN_eV": {"double_zeta": 4.563, "triple_zeta": 4.484, "quadruple_zeta": 4.467}, "triple_over_quadruple_in_%": 0.4}], "against_VASP": {"about": "How close VASP's PAW files can come. These are other runs than those above: r²SCAN without spin and with Fermi smearing of 0.3 eV, for the pair and its atoms, so that both codes treat spin and occupations alike. The values are free energies. VASP had its PBE-made files, a cubic box of 11 Å and the stated cutoff. Its error is against PySCF with all electrons, and includes those of its frozen cores, its overlapping spheres, its cutoff and its box, and that of PySCF's basis. The box's reached 3.5% in tests with Cs, at 3 eV. VASP's error is given as a percentage only where the all-electron repulsion is over 3 eV. A null is a run that didn't converge or finish, as VASP's may not where its spheres overlap far.", "values": [{"distance_Å": 0.4, "all_electrons_eV": 222.6, "VASP_eV": {"H and Sb at 400 eV": 106.4, "H_h_GW and Sb_sv_GW at 900 eV": 263.8}, "error_in_%": {"H and Sb at 400 eV": -52.2, "H_h_GW and Sb_sv_GW at 900 eV": 18.5}}, {"distance_Å": 0.45, "all_electrons_eV": 161.2, "VASP_eV": {"H and Sb at 400 eV": 86.99, "H_h_GW and Sb_sv_GW at 900 eV": 195.0}, "error_in_%": {"H and Sb at 400 eV": -46.1, "H_h_GW and Sb_sv_GW at 900 eV": 20.9}}, {"distance_Å": 0.5, "all_electrons_eV": 119.6, "VASP_eV": {"H and Sb at 400 eV": 71.6, "H_h_GW and Sb_sv_GW at 900 eV": 144.9}, "error_in_%": {"H and Sb at 400 eV": -40.1, "H_h_GW and Sb_sv_GW at 900 eV": 21.2}}, {"distance_Å": 0.6, "all_electrons_eV": 69.59, "VASP_eV": {"H and Sb at 400 eV": 48.82, "H_h_GW and Sb_sv_GW at 900 eV": 81.3}, "error_in_%": {"H and Sb at 400 eV": -29.8, "H_h_GW and Sb_sv_GW at 900 eV": 16.8}}, {"distance_Å": 0.7, "all_electrons_eV": 42.27, "VASP_eV": {"H and Sb at 400 eV": 33.0, "H_h_GW and Sb_sv_GW at 900 eV": 46.54}, "error_in_%": {"H and Sb at 400 eV": -21.9, "H_h_GW and Sb_sv_GW at 900 eV": 10.1}}, {"distance_Å": 0.8, "all_electrons_eV": 25.64, "VASP_eV": {"H and Sb at 400 eV": 21.65, "H_h_GW and Sb_sv_GW at 900 eV": 26.86}, "error_in_%": {"H and Sb at 400 eV": -15.5, "H_h_GW and Sb_sv_GW at 900 eV": 4.8}}, {"distance_Å": 0.9, "all_electrons_eV": 14.91, "VASP_eV": {"H and Sb at 400 eV": 13.43, "H_h_GW and Sb_sv_GW at 900 eV": 15.15}, "error_in_%": {"H and Sb at 400 eV": -9.9, "H_h_GW and Sb_sv_GW at 900 eV": 1.6}}, {"distance_Å": 1.0, "all_electrons_eV": 7.873, "VASP_eV": {"H and Sb at 400 eV": 7.512, "H_h_GW and Sb_sv_GW at 900 eV": 7.883}, "error_in_%": {"H and Sb at 400 eV": -4.6, "H_h_GW and Sb_sv_GW at 900 eV": 0.1}}, {"distance_Å": 1.1, "all_electrons_eV": 3.256, "VASP_eV": {"H and Sb at 400 eV": 3.318, "H_h_GW and Sb_sv_GW at 900 eV": 3.247}, "error_in_%": {"H and Sb at 400 eV": 1.9, "H_h_GW and Sb_sv_GW at 900 eV": -0.3}}, {"distance_Å": 1.2, "all_electrons_eV": 0.263, "VASP_eV": {"H and Sb at 400 eV": 0.423, "H_h_GW and Sb_sv_GW at 900 eV": 0.26}}, {"distance_Å": 1.3, "all_electrons_eV": -1.638, "VASP_eV": {"H and Sb at 400 eV": -1.499, "H_h_GW and Sb_sv_GW at 900 eV": -1.637}}, {"distance_Å": 1.4, "all_electrons_eV": -2.801, "VASP_eV": {"H and Sb at 400 eV": -2.708, "H_h_GW and Sb_sv_GW at 900 eV": -2.798}}, {"distance_Å": 1.5, "all_electrons_eV": -3.467, "VASP_eV": {"H and Sb at 400 eV": -3.41, "H_h_GW and Sb_sv_GW at 900 eV": -3.463}}]}, "run_times": ["a free atom's levels in PySCF, in r²SCAN and then Hartree–Fock, to choose its frozen core, 2 runs (1 atoms): 2 to 17 s each on 16 vCPUs (AMD EPYC).", "all-electron runs of a free atom in PySCF: a search of its configurations in r²SCAN, and then LDA, PBE0, ωB97M-V, Hartree–Fock, MP2 and CCSD(T), 2 runs (1 atoms): 9 to 54 s each on 16 vCPUs (AMD EPYC).", "all-electron runs of the pair at each distance in PySCF: a search of its configurations in r²SCAN, and then LDA, PBE0, ωB97M-V, Hartree–Fock, MP2 and CCSD(T) (2 atoms): 547 s on 32 vCPUs (Intel Xeon).", "a search of the pair's configurations, in all-electron Hartree–Fock in PySCF (2 atoms): 73 s on 16 vCPUs (AMD EPYC).", "all-electron r²SCAN single points without spin in PySCF, of the pair and its atoms (2 atoms): 29 s on 16 vCPUs (AMD EPYC)."]}